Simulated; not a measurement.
{"formula": "EuPd2(SO4)4", "space_group": "C2/m", "property": "Bader charges", "method": {"name": "r²SCAN, with Bader's analysis of the density", "program": "our DFT code", "known_error": "In our tests on over 100 crystals, our DFT code's and VASP's mean charges of an element differed by 0.01 e in the median, and by about 0.3 e at most, in perchlorates, where our DFT code's match a calculation with all the electrons."}, "notes": ["Sites are numbered by element in the order of the structure's list, and are given only where an element's atoms differ by 0.05 e or more.", "A Bader charge is not an oxidation state: in a salt it's usually smaller, and in an alloy it also counts how the atoms share the space.", "Our own script averages the atoms' charges, and gives any maximum of the density on a bond between two like atoms of a non-metal or metalloid to those atoms.", "Electrons between the atoms, as in an electride, count as an atom's unless the density has a maximum there.", "The remaining notes are on the crystal's structure and ground state.", "r²SCAN can make the volume of a compound of divalent Eu 5% too small. It also binds trivalent Eu too weakly, by about 0.6 eV for each Eu atom beyond its usual error, in our test against measurement.", "r²SCAN can choose the wrong magnetic order in a metal."], "caution": "The crystal's structure or ground state is in some doubt; see the notes after the results.", "structure": {"cell": {"a": 8.987, "b": 8.98, "c": 8.665, "beta": 111.18}, "sites": [["Eu", "2a", 0, 0, 0], ["Pd", "2c", 0, 0, 0.5], ["Pd", "2d", 0, 0.5, 0.5], ["S", "8j", 0.162, 0.249, 0.7385], ["O", "8j", 0.0164, 0.3473, 0.6699], ["O", "8j", 0.1396, 0.1576, 0.8666], ["O", "8j", 0.1674, 0.1535, 0.5971], ["O", "8j", 0.1934, 0.162, 0.2058]], "relaxed_in": "r²SCAN", "starting_structure": "a guess, made by putting other elements into another crystal's structure, and relaxing or resizing it with learned potentials"}, "values": {"mean_charges_e": {"Eu": 2.27, "Pd": 1.17, "S": 4.08, "O": -1.31}, "charges_of_unlike_sites_e": {"Pd1": 1.14, "Pd2": 1.19, "O1": -1.21, "O2": -1.4, "O3": -1.22, "O4": -1.4}, "mean_basin_volumes_Å3": {"Eu": 15.8, "Pd": 17.9, "S": 3.5, "O": 14.8}}, "ground_state": {"method": "r²SCAN", "program": "our DFT code", "energy_above_hull_meV_per_atom": 6, "magnetic_order": "ferrimagnetic"}, "notes_on_the_results": {"notes": ["The basins leave out 7% of the cell, where the density is under 0.001 electrons per bohr³.", "The remaining notes are on the crystal's structure and ground state.", "Its Eu has a moment of about 6 μB, which marks it as trivalent, or nearly so. The real trivalent ion has no moment in its ground state, since its orbital moment, which is left out here, cancels its spin. r²SCAN also puts its one empty majority-spin 4f level at or just above the Fermi level, which closes any real gap or makes it far too narrow.", "r²SCAN puts europium's filled 4f states too high, which often closes a gap, and then makes its magnetic order unreliable. In that functional the crystal's electrons nearly fill whole bands, so the real one may well be a semiconductor."]}, "run_times": {"this_property": ["Our DFT code, r²SCAN single point with Bader charges (23 atoms, 360 k-points, spin-polarised): 63 s on 16 vCPUs (AMD EPYC)."]}}